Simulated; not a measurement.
{"formula": "Sr2RuCu3Ge4", "space_group": "P-4m2", "property": "relaxed structure and formation energy", "method": {"name": "r²SCAN", "program": "dft", "known_error": "On alloys and other crystals with few anions or none in our tests, it missed measured formation enthalpies by 0.05 eV per atom and volumes by 1.5% on average. Its competing phases and elements may have used any of our builds. Put on one zero, their energies agreed within 0.13 meV per atom in nine of ten, but about one magnetic run in fifty ended in another state."}, "notes": ["A learned potential took the relaxation's first steps, and DFT finished it. No distortion of lower symmetry was looked for, except any that an order of spins or orbitals brings, so the crystal may be unstable against one.", "The hull is built from a list of measured and predicted phases of these elements, in the same method. Most of those were relaxed by a learned potential and then loosely by DFT, which in a few left the potential's cell as it was.", "In our tests the cohesive energies of 22 transition metals missed by 0.4 eV per atom on average, and a compound carries its elements' errors in proportion.", "The states at the Fermi level are averaged over about 0.1 eV.", "A label such as Cu1 counts that element's sites, in the structure's order.", "The formation energy is relative to fcc Sr (ferromagnetic in r²SCAN, unlike the real metal; the moments lower that metal by about 8 meV per Sr atom), hcp Ru, fcc Cu and diamond Ge.", "Our list of phases has no other structure of this formula, so none was compared.", "The calculation leaves out spin–orbit coupling, which is strong on Ru, and can change or remove the moments, and with them the order and any gap."], "caution": "Some of these results are doubtful; see the notes after them.", "structure": {"cell": {"a": 4.227, "c": 10.36}, "sites": [["Sr", "2g", 0, 0.5, 0.2535], ["Ru", "1a", 0, 0, 0], ["Cu", "1b", 0.5, 0.5, 0], ["Cu", "2g", 0, 0.5, 0.6301], ["Ge", "1c", 0.5, 0.5, 0.5], ["Ge", "1d", 0, 0, 0.5], ["Ge", "2g", 0, 0.5, 0.8759]], "relaxed_in": "r²SCAN", "before_relaxation": {"source": "a calculated one from the Alexandria database", "space_group": "P-4m2", "cell": {"a": 4.268, "c": 10.431}, "sites": [["Sr", "2g", 0, 0.5, 0.2531], ["Ru", "1a", 0, 0, 0], ["Cu", "1b", 0.5, 0.5, 0], ["Cu", "2g", 0, 0.5, 0.6309], ["Ge", "1c", 0.5, 0.5, 0.5], ["Ge", "1d", 0, 0, 0.5], ["Ge", "2g", 0, 0.5, 0.8754]]}}, "values": {"formation_energy_eV_per_atom": -0.372, "energy_above_hull_meV_per_atom": 67, "cohesive_energy_eV_per_atom": 4.08, "band_gap_eV": 0.0, "states_at_fermi_level_per_eV_per_atom": 0.44, "unenhanced_sommerfeld_coefficient_mJ_per_K2_per_mol_of_atoms": 1.05, "density_g_per_cm3": 6.8, "volume_Å3_per_atom": 18.51, "magnetic_order": "antiferromagnetic", "kind_of_order_is_decided_in_this_method": true, "net_moment_μB_per_formula_unit": 0.0, "dimensions_of_bonding": 3, "is_polar": false, "nearest_neighbours_Å": {"Cu–Ge": 2.47, "Ru–Ge": 2.47, "Sr–Cu": 3.22}, "neighbours": {"Sr": "6 Cu (4 at 3.22 and 2 at 3.37 Å), 8 Ge (4 at 3.28 and 4 at 3.31 Å) and 2 Ru at 3.37 Å [1 more Ge at 3.91 Å]", "Ru": "4 Ge at 2.47 Å, 4 Cu at 2.99 Å and 4 Sr at 3.37 Å", "Cu1": "4 Ge at 2.47 Å, 4 Ru at 2.99 Å and 4 Sr at 3.37 Å", "Cu2": "5 Ge (4 at 2.51 and 1 at 2.55 Å) and 4 Sr at 3.22 Å", "Ge1 and Ge2": "4 Cu at 2.51 Å, 4 Ge at 2.99 Å and 4 Sr at 3.31 Å [distorted cuboctahedron]", "Ge3": "2 Ru at 2.47 Å, 3 Cu (2 at 2.47 and 1 at 2.55 Å) and 4 Sr at 3.28 Å [1 more Sr at 3.91 Å]"}, "lowest_mixture_of_other_formulas": [{"formula": "SrCu2Ge2", "space_group": "I4/mmm", "share_of_atoms": 0.75, "formation_energy_eV_per_atom": -0.403, "structure_is_from": "the Materials Project"}, {"formula": "SrRu2Ge2", "space_group": "I4/mmm", "share_of_atoms": 0.25, "formation_energy_eV_per_atom": -0.547, "structure_is_from": "the Materials Project"}], "energy_above_that_mixture_meV_per_atom": 67}, "notes_on_the_results": {"notes": ["Only some starts reach its moments, and DFT often gives such a metal moments that the real one lacks, so this one's may not be real."]}, "run_times": {"relaxation_and_ground_state": ["The learned potential PET-MAD, first guess at the structure, which DFT may not use (10 atoms): 11 s on 4 vCPUs (Intel Xeon).", "r²SCAN single point, 10 runs (10 atoms): from 14 s (196 k-points, light settings) to 42 s (196 k-points, spin-polarised, light settings) on 4 vCPUs, summing to 4.0 min.", "r²SCAN single point, 6 runs (20 atoms, spin-polarised): from 16 s (100 k-points, light settings) to 40 s (243 k-points) on 16 vCPUs, summing to 2.7 min.", "r²SCAN relaxation (10 atoms, 196 k-points, 5 steps): 21 s on 4 vCPUs (AMD EPYC).", "r²SCAN relaxation, 2 runs (10 atoms, 196 k-points, spin-polarised, 2 steps): 15 to 19 s each on 16 vCPUs (AMD EPYC).", "r²SCAN single point with band energies (20 atoms, 243 k-points, bands at 65 k-points, spin-polarised): 69 s on 16 vCPUs (AMD EPYC).", "Together these used 88 vCPU-minutes."]}}